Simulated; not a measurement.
{"molecule": "Rh(CO)(NH3)", "what": "The cross section and rate for the ionisation of ammine(carbonyl)rhodium by electrons, with its polarisability, in the gas", "formula": "CH3NORh", "ligands": {"CO": "carbonyl", "NH3": "ammine"}, "about": "Each species is calculated as one molecule in vacuum, in its lowest form found. Molecules are chosen to fill series, and some have never been made.", "series": ["The ions of M(CO)(NH3), in the gas", "The ions of Rh(CO)L (L neutral), in the gas"], "method": {"structure": "The lowest form found of the neutral, a doublet, from starts that the learned potential OrbMol-v2 proposed. It was relaxed in ωB97X-D3(BJ), in PySCF.", "cross_section": "The binary-encounter-Bethe (BEB) model of Kim and Rudd (Phys. Rev. A 50, 3954), a formula with no fitted constant, on the binding and kinetic energies of Hartree–Fock orbitals from PySCF 2.15.1. Those are in def2-TZVP. The level with the largest share (99%) of the orbital that ωB97X-D3(BJ)'s ion lacks is moved to ωB97M-V's vertical ionisation energy, as is any that lies above that, and the others keep Hartree–Fock's energies, which are often too deep. The rates depend strongly on those levels, so they're rougher than the peak. It's the total over all the ions that a collision gives, but leaves out excitation followed by autoionisation. Orbitals of like energies are listed together. Atoms beyond Ne have that basis uncontracted, and SBKJC core potentials, after Huo and Kim (Chem. Phys. Lett. 319, 576). Ionisation from those cores is left out.", "on_G₀W₀'s_levels": "The same sum, on ωB97X-D3(BJ)'s orbitals in that basis, with their binding energies from PySCF's G₀W₀ (density-fitted, by analytic continuation), and with no level moved. Each estimates a band of the photoelectron spectrum, without spin–orbit coupling, though beyond about 20 eV a real band often breaks up into satellites. Levels that DFT puts deeper than 40 eV only keep DFT's energies, and are marked so. A level's make-up is Löwdin's, in the free atoms' orbitals. Each spin has levels of its own, which only roughly stand for the ion's multiplets.", "dipole_and_polarisability": "ωB97M-V without its VV10 term, in PySCF, with all electrons in x2c-TZVPPall and diffuse functions. The polarisability is the electronic part alone, from the dipole in small static fields."}, "checks_against_measurements": ["On 1 measured peak cross section of a transition metal's compound, BEB on Hartree–Fock's levels is off by 0.30 Å² (2.0%), but that is too few to judge. BEB on G₀W₀'s levels is off by 9.7%.", "The rates, and the cross sections away from the peak, aren't checked.", "On 23 measured first photoelectron bands of transition metals' compounds (mostly closed shells), G₀W₀ is off by a mean of 0.25 eV (2.6%) and at most 0.7 eV, which passes the limit of 5% that was set beforehand. Their deeper levels aren't checked.", "On 16 measured polarisabilities (of hydrides, halides, three metallocenes and OsO4), ωB97M-V is off by a mean of 0.31 Å³ (3.6%), which passes the limit of 6% that was set beforehand, as do its trends. It had no case like this one, so this counts as unchecked."], "vertical_ionisation_energy_eV": {"ωB97M-V": 6.94, "PBE0-D3(BJ)": 6.91, "r²SCAN-D4": 6.99, "B2GP-PLYP-D3(BJ)": 7.19, "CCSD(T)": 7.08}, "Hartree–Fock_orbitals_[binding_eV,kinetic_eV,electrons]": [[6.3, 38.0, 1, "moved to the ionisation energy"], [8.0, 49.0, 1], [9.3, 67.9, 2], [10.1, 74.0, 1], [10.6, 73.1, 3], [11.7, 76.6, 1], [14.2, 45.5, 2], [16.4, 52.5, 4], [17.2, 51.9, 2], [19.1, 36.1, 4], [20.9, 68.5, 2], [33.0, 49.4, 2], [39.9, 77.4, 2], [60.7, 65.1, 2], [62.2, 64.4, 1], [64.1, 64.7, 3], [98.9, 43.2, 1], [101.2, 43.0, 1], [308.7, 436.2, 2], [424.9, 601.9, 2], [560.9, 794.4, 2]], "BEB_cross_section_Å²": {"8 eV": 0.149, "10 eV": 0.66, "12 eV": 1.47, "15 eV": 2.73, "20 eV": 4.82, "30 eV": 8.18, "50 eV": 11.0, "70 eV": 11.8, "100 eV": 11.7, "200 eV": 9.71, "500 eV": 5.93, "1000 eV": 3.66}, "its_peak": {"eV": 81, "Å²": 11.9}, "BEB_rate_coefficient_for_Maxwellian_electrons_m³_per_s": {"kT = 2 eV": {"value": 8.2e-16, "with_the_methods'_highest_and_lowest_ionisation_energies": [7.5e-16, 8.3e-16]}, "kT = 3 eV": {"value": 4.4e-15, "with_the_methods'_highest_and_lowest_ionisation_energies": [4.1e-15, 4.4e-15]}, "kT = 5 eV": {"value": 2.1e-14, "with_the_methods'_highest_and_lowest_ionisation_energies": [2e-14, 2.1e-14]}, "kT = 10 eV": {"value": 8.9e-14, "with_the_methods'_highest_and_lowest_ionisation_energies": [8.8e-14, 8.9e-14]}}, "on_G₀W₀'s_levels": {"G₀W₀_levels_[binding_eV,kinetic_eV,electrons,make-up]": [[6.6, 44.4, 1, "51% Rh 4d, 41% Rh 5s"], [7.3, 46.6, 1, "52% Rh 4d, 38% Rh 5s"], [8.1, 70.2, 3, "90% Rh 4d"], [8.4, 73.7, 1, "100% Rh 4d"], [8.7, 70.5, 2, "87% Rh 4d"], [9.1, 75.1, 1, "100% Rh 4d"], [12.9, 47.4, 2, "68% N 2p"], [14.8, 53.1, 5, "56% O 2p, 27% C 2p"], [15.1, 54.2, 1, "24% O 2p, 22% Rh 4d"], [17.9, 67.2, 2, "45% O 2p, 23% C 2s"], [18.3, 37.0, 4, "66% N 2p, 31% H 1s"], [29.4, 50.3, 2, "61% N 2s, 35% H 1s"], [33.6, 78.5, 2, "58% O 2s"], [54.8, 65.1, 4, "99% Rh 4p", "DFT's"], [55.8, 65.4, 2, "100% Rh 4p", "DFT's"], [88.5, 43.8, 2, "98% Rh 4s", "DFT's"], [281.9, 435.4, 2, "99% C 1s", "DFT's"], [393.8, 601.4, 2, "100% N 1s", "DFT's"], [524.0, 793.7, 2, "100% O 1s", "DFT's"]], "BEB_cross_section_Å²": {"8 eV": 0.268, "10 eV": 1.38, "12 eV": 2.59, "15 eV": 4.23, "20 eV": 6.97, "30 eV": 10.8, "50 eV": 13.8, "70 eV": 14.5, "100 eV": 14.2, "200 eV": 11.6, "500 eV": 6.99, "1000 eV": 4.28}, "its_peak": {"eV": 76, "Å²": 14.5}, "BEB_rate_coefficient_for_Maxwellian_electrons_m³_per_s": {"kT = 2 eV": 1.5e-15, "kT = 3 eV": 7.2e-15, "kT = 5 eV": 3.1e-14, "kT = 10 eV": 1.2e-13}, "agreement": "Its first level, at 6.62 eV, is 4% below ωB97M-V's vertical ionisation energy without its spin–orbit shift. Its peak is 22% above that on Hartree–Fock's levels, and its rate at kT = 3 eV is 65% above theirs."}, "in_ωB97M-V": {"dipole_moment_D": 6.2, "mean_polarisability_Å³": 10.8}, "atoms_in_ωB97X-D3(BJ)_Å": "Rh 0.000 0.000 0.000; C -0.913 -0.875 1.332; O -1.480 -1.424 2.162; N 1.098 1.026 -1.584; H 0.672 0.860 -2.490; H 2.059 0.705 -1.628; H 1.112 2.029 -1.427", "run_times": ["ωB97X-D3(BJ) relaxations of a neutral species, with its vibrations, and its single points in four functionals and with spin–orbit coupling, and its ions at that structure, its Hartree–Fock orbitals and its dipole in small fields, in PySCF (7 atoms): 815 s on 4 vCPUs (AMD EPYC).", "ωB97X-D3(BJ) single points of a neutral and its cation, with the neutral's Hartree–Fock orbitals and G0W0 levels, in PySCF (7 atoms): 72 s on 4 vCPUs (Intel Xeon)."]}